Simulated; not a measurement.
{"formula": "C3H9AlO9", "space_group": "R-3", "property": "relaxed structure and formation energy", "method": {"name": "r²SCAN+rVV10", "program": "dft", "known_error": "On molecular and organic crystals with hydrogen in our tests, none with a Hubbard U, it put 14 formation energies 0.1 eV per atom below their measured enthalpies, and made volumes 5% too small, on average. Its competing phases and elements may have used any of our builds. Put on one zero, their energies agreed within 0.13 meV per atom in nine of ten, but about one magnetic run in fifty ended in another state."}, "notes": ["The hull is built from a list of measured and predicted phases of these elements, in the same method. Most of those were relaxed by a learned potential and then loosely by DFT, which in a few left the potential's cell as it was.", "The formation energy leaves out zero-point energy, which matters with so much hydrogen.", "The cohesive energy is relative to free atoms, and not to free molecules.", "An organic compound can lie far above the hull and still keep, since its bonds change only over high barriers.", "The groups are judged by their atoms' distances, and leave out bonds to metals.", "A label such as H1 counts that element's sites, in the structure's order.", "The formation energy is relative to fcc Al, H₂ molecules, graphite and O₂ molecules.", "Our list of phases has no other structure of this formula, so none was compared.", "In a crystal of molecules, the gap in r²SCAN+rVV10 was typically 35 to 45% narrower than by G₀W₀ in our tests."], "values": {"formation_energy_eV_per_atom": -1.267, "energy_above_hull_meV_per_atom": 66, "cohesive_energy_eV_per_atom": 4.61, "band_gap_eV": 5.67, "gap_is_direct": false, "least_direct_gap_eV": 5.73, "density_g_per_cm3": 1.65, "volume_Å3_per_atom": 9.88, "magnetic_order": "none", "covalent_groups_of_non_metals_per_formula_unit": {"H2O": 3, "CHO2": 3}, "dimensions_of_bonding": 0, "is_polar": false, "nearest_neighbours_Å": {"H–O": 0.99, "H–C": 1.1, "C–O": 1.25, "Al–O": 1.88}, "neighbours": {"Al": "6 O (3 at 1.88 and 3 at 1.89 Å) [AlO₆ octahedron]", "H1 and H3": "1 O at 0.99 to 1.00 Å, facing 1 O at 1.60 to 1.64 Å (O–H···O 171 to 175°)", "H2": "1 C at 1.10 Å", "C": "1 H at 1.10 Å and 2 O at 1.25 and 1.27 Å (O–C–O 123°)", "O1": "2 H at 0.99 and 1.00 Å (108° apart) and 1 Al at 1.88 Å", "O2": "1 C at 1.27 Å and 1 Al at 1.89 Å (C–O–Al 131°)", "O3": "1 C at 1.25 Å"}, "lowest_mixture_of_other_formulas": [{"formula": "H2O", "space_group": "R-3", "share_of_atoms": 0.409, "formation_energy_eV_per_atom": -1.067, "structure_is_from": "the Materials Project"}, {"formula": "Al(OH)3", "space_group": "P2_12_12_1", "share_of_atoms": 0.318, "formation_energy_eV_per_atom": -1.926, "structure_is_from": "the Materials Project"}, {"formula": "CO2", "space_group": "Pa-3", "share_of_atoms": 0.204, "formation_energy_eV_per_atom": -1.384, "structure_is_from": "the Materials Project"}, {"formula": "C", "share_of_atoms": 0.068}], "energy_above_that_mixture_meV_per_atom": 66}, "measured": ["Measured at 150 K: a = 9.554 Å and c = 16.966 Å (Personal communication to COD, 2022; COD 3500128). The relaxed volume is 2.7% smaller. In the measured cell, the relaxed fractional coordinates put every atom but H within 0.07 Å of its measured place, and every H within 0.19 Å. A measured place of H is often rough, above all where it was found with X-rays, which hardly see H and put it too near the atom that it is bonded to.", "Measured: volume 10.16 Å³/atom (150 K, diffraction)."], "structure": {"cell": {"a": 9.498, "c": 16.7}, "sites": [["Al", "6c", 0, 0, 0.228], ["H", "18f", 0.013, 0.2636, 0.276], ["H", "18f", 0.0255, 0.2657, 0.1144], ["H", "18f", 0.0888, 0.8801, 0.6609], ["C", "18f", 0.0648, 0.5409, 0.7837], ["O", "18f", 0.0071, 0.8441, 0.7051], ["O", "18f", 0.0151, 0.8446, 0.1637], ["O", "18f", 0.0348, 0.444, 0.2593]], "relaxed_in": "r²SCAN+rVV10", "before_relaxation": {"source": "a measured one from the Crystallography Open Database", "space_group": "R-3", "cell": {"a": 9.554, "c": 16.966}, "sites": [["Al", "6c", 0, 0, 0.2256], ["H", "18f", 0.0062, 0.2456, 0.2761], ["H", "18f", 0.0441, 0.2638, 0.1143], ["H", "18f", 0.0868, 0.8788, 0.6676], ["C", "18f", 0.067, 0.5412, 0.7824], ["O", "18f", 0.012, 0.8479, 0.708], ["O", "18f", 0.0178, 0.8467, 0.1633], ["O", "18f", 0.0299, 0.4431, 0.2604]]}}, "notes_on_the_results": {"notes": ["DFT reaches this structure both by itself and after a learned potential has taken the relaxation's first steps. No distortion of lower symmetry was looked for, except any that an order of spins or orbitals brings, so the crystal may be unstable against one.", "The strongest bonds, judged by their lengths, form separate AlH₉C₃O₉ groups, and the shortest contact between those is H–O at 1.60 Å. Between atoms other than H it is O–O at 2.60 Å.", "The Al(OH)₃ in the mixture lies 12 meV per atom below a measured form, which is in space group P2_1/c (COD 1200016).", "The relaxed crystal is itself among the listed phases, and the Materials Project or the COD lists a sample in its space group.", "No moments survive from a start with parallel spins.", "The band gap is indirect, from a point near k = (0.63, −0.37, 0.61) to the zone-boundary point k = (0, 0, 1.5). The least direct gap lies at a point near k = (0.78, −0.62, 0.43). Here k is in the reciprocal axes of the conventional cell."]}, "run_times": {"relaxation_and_ground_state": ["The learned potential PET-MAD, first guess at the structure, which DFT may not use (44 atoms): 22 s on 4 vCPUs (AMD EPYC).", "r²SCAN+rVV10 single point, 2 runs (44 atoms, 3×3×3 k-mesh, spin-polarised): 8 to 9 s each on 16 vCPUs (AMD EPYC).", "r²SCAN+rVV10 relaxation, 4 runs (44 atoms): from 8 s (3×3×3 k-mesh, 8 steps) to 15 s (3×3×3 k-mesh, 11 steps) on 16 vCPUs (AMD EPYC), summing to 40 s.", "r²SCAN+rVV10 single point with band energies, 3 runs (44 atoms, 3×3×3 k-mesh): from 7 s (bands at 15 k-points) to 13 s (bands at 48 k-points) on 16 vCPUs (AMD EPYC), summing to 29 s.", "Together these used 24 vCPU-minutes."]}}